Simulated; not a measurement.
{"formula": "RbK6NaO", "space_group": "P1", "property": "electric field gradients and quadrupole couplings", "method": {"name": "r²SCAN", "program": "dft", "known_error": "In our tests on 74 crystals, 83 quadrupole couplings of various elements lay typically 10% from the measured ones, and within 25% four times in five, though small ones can be far off."}, "notes": ["The gradients are for atoms at rest. Vzz is the tensor's principal value of largest size. A coupling is the size of eQVzz/h, for the isotope's tabulated quadrupole moment Q (Stone, IAEA, INDC(NDS)-0833, 2021). A site's number counts its element's sites in the structure's order."], "caution": "The crystal's structure or ground state is in some doubt; see the notes after the results.", "values": {"sites": {"Rb": {"Vzz_1e21_V_per_m2": -0.89, "asymmetry": 0.42, "isotope": "87Rb", "quadrupole_coupling_size_MHz": 2.89, "highest_NQR_line_MHz": 1.48}, "K1": {"Vzz_1e21_V_per_m2": -3.98, "asymmetry": 0.09, "isotope": "39K", "quadrupole_coupling_size_MHz": 5.8, "highest_NQR_line_MHz": 2.91}, "K2": {"Vzz_1e21_V_per_m2": -4.49, "asymmetry": 0.16, "isotope": "39K", "quadrupole_coupling_size_MHz": 6.55, "highest_NQR_line_MHz": 3.29}, "K3": {"Vzz_1e21_V_per_m2": -3.88, "asymmetry": 0.06, "isotope": "39K", "quadrupole_coupling_size_MHz": 5.65, "highest_NQR_line_MHz": 2.83}, "K4": {"Vzz_1e21_V_per_m2": -4.0, "asymmetry": 0.09, "isotope": "39K", "quadrupole_coupling_size_MHz": 5.83, "highest_NQR_line_MHz": 2.92}, "K5": {"Vzz_1e21_V_per_m2": -3.78, "asymmetry": 0.06, "isotope": "39K", "quadrupole_coupling_size_MHz": 5.51, "highest_NQR_line_MHz": 2.76}, "K6": {"Vzz_1e21_V_per_m2": -3.98, "asymmetry": 0.1, "isotope": "39K", "quadrupole_coupling_size_MHz": 5.8, "highest_NQR_line_MHz": 2.9}, "Na": {"Vzz_1e21_V_per_m2": 0.01}, "O": {"Vzz_1e21_V_per_m2": -0.08, "asymmetry": 0.66, "isotope": "17O", "quadrupole_coupling_size_MHz": 0.051, "highest_NQR_line_MHz": 0.014}}}, "structure": {"cell": {"a": 8.34, "b": 8.069, "c": 8.611, "alpha": 89.12, "beta": 60.7, "gamma": 89.12}, "sites": [["Rb", "1a", 0, 0, 0], ["K", "1a", 0.0747, 0.4586, 0.6961], ["K", "1a", 0.0676, 0.8518, 0.4689], ["K", "1a", 0.0727, 0.4435, 0.2683], ["K", "1a", 0.4899, 0.7216, 0.4921], ["K", "1a", 0.4887, 0.3182, 0.2888], ["K", "1a", 0.4862, 0.708, 0.0529], ["Na", "1a", 0.5852, 0.1985, 0.7414], ["O", "1a", 0.2796, 0.5867, 0.3781]], "relaxed_in": "r²SCAN", "starting_structure": "a calculated one from the Alexandria database"}, "ground_state": {"method": "r²SCAN", "program": "dft", "energy_above_hull_meV_per_atom": 43, "magnetic_order": "none"}, "notes_on_the_results": {"notes": ["At Rb, K1, K2, K3, K4, K5, K6 and O, a coarser mesh of k-points may change the gradient by up to a quarter, or by 0.04 × 10²¹ V/m² where it is small.", "At Na the asymmetry comes out as 0.69, and 23Na's coupling and highest NQR line as 0.036 and 0.02 MHz. Only Vzz is given as a value, and it shows only that the gradient is near zero, since in a metal so small a one may be mostly the k-mesh's noise.", "The remaining notes are on the crystal's structure and ground state.", "The crystal's relaxation moved far from the starting structure."]}, "run_times": {"this_property": ["r²SCAN single point with electric field gradients, 2 runs (9 atoms): 66 s (448 k-points) and 1.8 min (900 k-points) on 16 vCPUs (Intel Xeon)."]}}